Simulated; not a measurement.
{"formula": "La5Ni2Ga", "space_group": "I4/mcm", "property": "Bader charges", "method": {"name": "r²SCAN, with Bader's analysis of the density", "program": "our DFT code", "known_error": "In our tests on over 100 crystals, our DFT code's and VASP's mean charges of an element differed by 0.01 e in the median, and by about 0.3 e at most, in perchlorates, where our DFT code's match a calculation with all the electrons."}, "notes": ["Sites are numbered by element in the order of the structure's list, and are given only where an element's atoms differ by 0.05 e or more.", "A Bader charge is not an oxidation state: in a salt it's usually smaller, and in an alloy it also counts how the atoms share the space.", "Our own script averages the atoms' charges, and gives any maximum of the density on a bond between two like atoms of a non-metal or metalloid to those atoms.", "Electrons between the atoms, as in an electride, count as an atom's unless the density has a maximum there."], "values": {"mean_charges_e": {"La": 0.92, "Ni": -1.43, "Ga": -1.74}, "charges_of_unlike_sites_e": {"La1": 0.97, "La2": 0.91}, "mean_basin_volumes_Å3": {"La": 26.8, "Ni": 23.7, "Ga": 33.6}}, "structure": {"cell": {"a": 8.001, "c": 13.423}, "sites": [["La", "4c", 0, 0, 0], ["La", "16l", 0.1605, 0.6605, 0.1403], ["Ni", "8h", 0.3789, 0.8789, 0], ["Ga", "4a", 0, 0, 0.25]], "relaxed_in": "r²SCAN", "starting_structure": "a calculated one from the Alexandria database"}, "ground_state": {"method": "r²SCAN", "program": "our DFT code", "energy_above_hull_meV_per_atom": 19, "magnetic_order": "none"}, "run_times": {"this_property": ["Our DFT code, r²SCAN single point with Bader charges (16 atoms, 200 k-points): 55 s on 4 vCPUs (AMD EPYC)."]}}